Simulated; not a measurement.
{"material": "amorphous Sb₅₀Te₅₀", "family": "selector and phase-change alloys", "design": {"base": "Te", "second": "Sb", "second_percent": 50, "third": null, "third_percent": 0, "fourth": null, "fourth_percent": 0}, "nominal_atomic_percent": {"Sb": 50.0, "Te": 50.0}, "method": "One cell of this glass, which learned potentials quenched from the melt and DFT then relaxed. One cell's values scatter about the glass's. The melts were cooled under a load, which was chosen to bring six trial glasses near their measured densities. So fast a quench leaves more disorder than a real glass has, and the composition may really crystallise or unmix. VASP then calculated the cells in r²SCAN+rVV10 at one k-point, without spin. A cell counts as relaxed if no force is over 0.15 eV/Å. A learned potential proposes how the ions follow a strain or a field, and directions in which it slides are pinned. That can leave one cell's modulus a fifth too high. The moduli are Voigt's averages, an upper bound. Neighbours are counted within 0.4 Å of the sum of their covalent radii but not across four-membered rings, and their means are over the atoms. The mean bond length averages each kind of bond's median. The formation energy is from the elements' crystals and molecules, whose runs had their own cutoff and k-meshes, with no correction. The electrons' responses are plain r²SCAN's. The spectrum is of independent electrons on a finer mesh, with the empty bands raised by HSE06's shift. Tauc's line is fitted where α is 100,000 to 400,000 per cm. The index is at 1550 nm, from that spectrum alone. The index leaves out the defects' absorption, below the Tauc gap or under 0.25 eV in r²SCAN. A nearly gapless cell's index can be a fifth from the others'.", "check_against_measurements": {"summary": "Against measurements on chalcogenide films and glasses, this method's mean error, and its root-mean-square error in a change, were: density 3% low and 4% (32 cases, and 1 with no value); Young's modulus 14% low and 20% (32 cases); index 7% high and 11% (18 cases); dielectric constant κ 4% high and 24% (8 cases, and 2 with no value); Tauc gap 22% low and 29% (27 cases). Over amorphous materials of all sorts, they were 1% high and 2% for 50 bond lengths, and 1% high and 13% for 53 coordination numbers. Between like materials the Tauc gap did no better than predicting no change. There were too few cases to judge dielectric constant κ. No formation energy or thermal conductivity was compared.", "properties": {"density": {"bar": "met", "least_change_taken_as_resolved": "10%"}, "Young's modulus": {"bar": "missed, with an error in a change of 20%, against a bar of 13% and 44% for predicting no change", "least_change_taken_as_resolved": "22%"}, "refractive index": {"bar": "missed, with an error in a change of 11%, against a bar of 3.5% and 22% for predicting no change", "least_change_taken_as_resolved": "13%"}, "mean bond length": {"bar": "missed, with an error in a change of 2.7% among films, against a bar of 2% and 22% for predicting no change", "least_change_taken_as_resolved": "4%"}, "mean coordination number": {"bar": "missed, with an error in a change of 13% (15% among films), against a bar of 10% and 69% for predicting no change", "least_change_taken_as_resolved": "17%"}}, "failed": {"Tauc gap, between like materials": "an error in a change of 29%, against a bar of 9% and 24% for predicting no change"}}, "atoms_in_the_cell": {"Sb": 50, "Te": 50}, "density_g_per_cm3": 5.91, "youngs_modulus_gpa": 20.152, "mean_coordination": 2.76, "mean_bond_length_angstrom": 2.91, "formation_energy_ev_per_atom": 0.039, "bulk_modulus_gpa": 18.209, "shear_modulus_gpa": 7.659, "failures": [], "structure_from_the_learned_potential": {"cubic_cell_side_angstrom": 15.009, "positions_angstrom": {"Sb": [[7.019, 12.238, 14.609], [5.786, 4.653, 11.85], [8.354, 4.574, 4.401], [11.199, 4.436, 3.982], [3.707, 10.721, 4.027], [13.56, 2.576, 5.977], [14.433, 12.396, 1.835], [0.629, 2.1, 13.08], [14.778, 8.794, 3.085], [10.383, 4.554, 1.186], [11.306, 7.688, 4.497], [12.496, 10.967, 6.623], [11.926, 10.139, 11.288], [4.926, 6.303, 8.303], [14.239, 1.138, 0.438], [3.717, 9.443, 10.059], [7.382, 10.072, 9.871], [3.181, 14.207, 13.183], [10.865, 11.191, 0.18], [2.412, 1.755, 5.606], [14.906, 0.39, 4.551], [14.919, 8.007, 12.761], [7.139, 6.004, 2.141], [5.911, 9.773, 0.833], [0.516, 11.378, 10.889], [14.509, 3.26, 2.491], [3.499, 11.438, 1.221], [14.832, 13.812, 7.047], [8.155, 1.792, 6.653], [2.866, 6.387, 2.289], [0.824, 2.168, 9.396], [12.313, 13.615, 14.433], [8.045, 2.635, 10.567], [10.992, 14.099, 11.861], [9.127, 10.865, 12.921], [9.831, 13.24, 8.793], [5.604, 13.012, 7.689], [9.949, 4.501, 11.766], [11.132, 7.215, 8.593], [8.384, 10.219, 5.816], [8.595, 7.927, 13.418], [13.424, 0.913, 8.408], [6.092, 14.246, 3.791], [10.168, 0.277, 0.497], [5.347, 1.916, 4.945], [3.877, 5.86, 13.74], [14.204, 4.625, 13.129], [5.381, 2.205, 13.332], [5.193, 7.403, 3.833], [11.664, 7.135, 0.992]], "Te": [[11.01, 1.752, 4.745], [11.569, 4.373, 8.719], [1.36, 14.366, 1.346], [6.564, 10.983, 3.558], [8.059, 2.226, 2.598], [12.498, 1.456, 11.505], [13.283, 7.681, 6.478], [9.01, 12.89, 1.755], [2.297, 14.97, 8.047], [14.141, 4.684, 9.828], [4.387, 0.767, 11.167], [13.879, 8.289, 10.079], [14.742, 5.576, 0.834], [5.984, 9.767, 7.396], [5.035, 14.151, 1.18], [10.059, 10.225, 8.385], [8.106, 4.776, 13.965], [1.27, 6.971, 4.558], [4.686, 5.269, 5.67], [11.553, 7.189, 13.216], [8.581, 0.236, 13.154], [2.895, 2.966, 14.585], [5.628, 8.381, 13.189], [2.434, 7.608, 8.369], [4.672, 11.914, 12.57], [12.575, 14.11, 3.057], [0.694, 13.989, 11.849], [2.246, 3.327, 3.106], [8.006, 4.228, 8.153], [0.454, 11.249, 4.344], [1.77, 8.872, 0.996], [5.485, 3.163, 2.126], [11.18, 10.525, 4.143], [1.332, 3.872, 7.157], [5.657, 0.921, 7.83], [13.618, 10.687, 13.505], [12.948, 12.429, 9.836], [9.112, 7.146, 6.251], [9.907, 1.176, 8.883], [7.148, 12.884, 10.257], [8.683, 6.841, 10.524], [3.722, 13.348, 5.085], [4.109, 3.926, 9.563], [1.741, 5.797, 11.827], [11.552, 13.649, 6.35], [2.465, 11.592, 8.769], [11.795, 2.943, 14.289], [2.293, 9.66, 12.621], [8.956, 8.331, 1.527], [8.143, 13.219, 6.312]]}}, "structure_relaxed_by_dft": {"cubic_cell_side_angstrom": 15.188, "positions_angstrom": {"Sb": [[6.925, 12.327, 14.641], [5.822, 4.702, 12.113], [8.206, 4.314, 4.019], [11.016, 4.592, 3.55], [3.823, 10.843, 4.119], [13.797, 2.835, 5.769], [14.453, 12.626, 1.879], [0.789, 2.194, 13.254], [14.808, 9.073, 2.994], [11.126, 4.664, 0.632], [11.608, 7.739, 4.635], [12.774, 11.027, 6.765], [12.212, 10.389, 11.405], [5.007, 6.448, 8.535], [14.48, 1.241, 0.357], [3.818, 9.528, 10.136], [7.801, 10.198, 10.186], [3.354, 14.204, 13.273], [10.793, 11.235, 0.384], [2.536, 1.68, 5.815], [0.001, 0.558, 4.491], [0.074, 8.372, 13.154], [6.706, 5.723, 1.975], [5.754, 9.966, 0.835], [0.621, 11.599, 10.941], [14.803, 3.223, 2.496], [3.419, 11.731, 1.375], [14.989, 14.252, 7.075], [8.317, 1.765, 6.893], [2.529, 6.414, 2.273], [0.731, 2.46, 9.382], [12.277, 13.59, 14.702], [8.241, 2.669, 10.752], [10.741, 13.898, 12.287], [9.052, 10.85, 13.259], [10.119, 13.347, 8.606], [5.871, 13.09, 7.89], [10.19, 4.538, 11.934], [11.005, 7.202, 8.717], [8.547, 10.182, 5.991], [8.567, 7.908, 13.595], [13.543, 1.274, 8.182], [6.078, 14.388, 3.942], [10.357, 0.196, 0.821], [5.43, 1.81, 5.242], [4.019, 5.949, 14.194], [14.461, 4.65, 13.138], [5.438, 2.21, 13.53], [4.965, 7.247, 3.765], [11.453, 7.508, 1.004]], "Te": [[11.174, 2.074, 4.791], [11.831, 4.425, 8.985], [1.226, 14.554, 1.147], [6.664, 11.018, 3.611], [7.901, 1.966, 2.396], [12.598, 0.769, 11.469], [13.432, 7.787, 6.72], [9.137, 13.055, 1.908], [2.338, 0.113, 8.231], [14.426, 5.008, 9.843], [4.252, 0.912, 11.383], [14.175, 8.588, 10.416], [14.418, 5.458, 0.801], [6.231, 9.855, 7.806], [4.949, 14.311, 1.368], [10.322, 10.364, 8.426], [8.572, 4.561, 14.367], [0.811, 7.016, 4.468], [4.977, 5.341, 5.878], [11.659, 7.58, 13.378], [8.76, 0.245, 13.587], [2.986, 2.827, 14.898], [5.57, 8.387, 13.44], [2.468, 7.669, 8.511], [5.153, 12.21, 12.288], [12.786, 14.477, 3.177], [0.911, 14.214, 11.878], [2.313, 3.629, 3.326], [8.111, 4.231, 8.345], [0.445, 11.485, 4.306], [1.629, 9.063, 0.991], [5.182, 2.944, 2.315], [11.221, 10.562, 4.321], [1.585, 3.988, 7.147], [5.856, 0.864, 8.072], [13.957, 11.087, 13.536], [13.171, 12.616, 9.722], [9.271, 7.113, 6.302], [10.081, 1.157, 9.072], [7.644, 13.111, 10.302], [8.61, 7.047, 10.5], [3.807, 13.374, 5.368], [4.126, 4.101, 9.95], [1.9, 6.054, 12.32], [11.883, 13.738, 6.23], [2.703, 11.764, 8.897], [11.972, 2.666, 13.449], [2.411, 10.045, 12.714], [8.667, 8.172, 1.444], [8.296, 13.308, 6.309]]}}, "run_times": ["melt and quench on a learned NEP in LAMMPS, and an anneal on PET-MAD-S 1.6, 6 runs (100 atoms): 1,160 to 1,489 s each on 4 vCPUs (AMD EPYC).", "r²SCAN+rVV10 relaxation in VASP, 5 runs (100 atoms): 1,075 to 2,016 s each on 16 vCPUs (AMD EPYC, Intel Xeon).", "a step, with no result, 3 runs: 138 to 17,177 s each on 16 vCPUs (AMD EPYC, Intel Xeon).", "r²SCAN+rVV10 elastic constants in VASP, 5 runs (100 atoms): 1,208 to 2,444 s each on 16 vCPUs (AMD EPYC, Intel Xeon).", "HSE06 levels in VASP, 3 runs (100 atoms): 162 to 246 s each on 16 vCPUs (AMD EPYC, Intel Xeon).", "r²SCAN optical spectrum in VASP, 3 runs (100 atoms): 388 to 1,022 s each on 16 vCPUs (AMD EPYC, Intel Xeon)."]}